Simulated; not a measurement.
{"formula": "BaN", "space_group": "C2/m", "property": "band gap", "method": {"name": "HSE06, without phonons or spin–orbit coupling", "program": "dft", "known_error": "In our tests HSE06 left no gap in two magnets that are measured to have one of about 1 eV or more."}, "notes": ["The calculation keeps the crystal's symmetry, so it could miss a gap that needs orbitals or charges to order, or atoms to pair."], "caution": "The crystal's structure or ground state is in some doubt; see the notes after the results.", "structure": {"cell": {"a": 7.99, "b": 4.017, "c": 8.07, "beta": 114.69}, "sites": [["Ba", "4i", 0.2268, 0, 0.2018], ["N", "4i", 0.4481, 0, 0.045]], "relaxed_in": "r²SCAN+rVV10", "starting_structure": "a calculated one from the Alexandria database"}, "values": {"band_gap_eV": 0.0, "sizes_of_the_largest_moments_within_atomic_spheres_μB": {"N": 0.19}}, "ground_state": {"method": "r²SCAN+rVV10", "program": "dft", "energy_above_hull_meV_per_atom": 63, "band_gap_eV": 0.0, "magnetic_order": "ferromagnetic", "kind_of_order_is_decided_in_this_method": false}, "notes_on_the_results": {"notes": ["Neither spin has a gap at the Fermi level in HSE06.", "The remaining notes are on the crystal's structure and ground state.", "The crystal's relaxation began in space group P-1 with 4 atoms in the primitive cell, and ended within 0.03 Å of the higher symmetry of space group C2/m.", "Another structure of this formula, one built by analogy with a form of SrN, in space group C2/m too but with its atoms arranged differently, lies 41 meV per atom below the crystal.", "The magnetic order is undecided, since no order with opposed spins was tried. DFT often gives a metal weak moments that the real one lacks, so this one's may not be real."]}, "run_times": {"this_property": ["HSE06 single point with band energies (4 atoms, 140 k-points, bands at 12 k-points, spin-polarised): 45 s on 16 vCPUs (AMD EPYC)."]}}